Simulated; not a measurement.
{"formula": "Sr2LaRhO6", "space_group": "P2_1/c", "property": "plasma frequency and Fermi velocity", "method": {"name": "r²SCAN", "program": "The DFT code and BoltzTraP2 26.3.1", "known_error": "In our tests on 28 metals, its plasma frequencies missed the measured ones by 13% in the median and were mostly too high, most of all in the magnets Fe and FeSn, at 1.7 and 2.6 times the measured."}, "notes": ["BoltzTraP2 interpolated the bands from 534 irreducible k-points. The sums over the Fermi surface are at 300 K, without spin–orbit coupling. The plasma frequency is Drude's, unscreened. All electrons are taken to have one mean free path λ, which isn't calculated. Correlations that make electrons heavier are left out.", "These are the figures of the magnetic order that is given, and can change much with that order.", "The remaining notes are on the crystal's structure and ground state.", "Without a U, r²SCAN can turn an insulating oxide or halide with moments into a metal.", "r²SCAN can give a metal moments that are too large, or that the real one lacks, and can choose the wrong order."], "caution": "The crystal's structure or ground state is in some doubt; see the notes after the results.", "structure": {"cell": {"a": 5.871, "b": 5.978, "c": 10.086, "beta": 124.35}, "sites": [["Sr", "4e", 0.2674, 0.0465, 0.7521], ["La", "2a", 0, 0, 0], ["Rh", "2d", 0.5, 0, 0.5], ["O", "4e", 0.1845, 0.0287, 0.2765], ["O", "4e", 0.2812, 0.6898, 0.0471], ["O", "4e", 0.3694, 0.2314, 0.0531]], "relaxed_in": "r²SCAN", "starting_structure": "a calculated one from the Alexandria database"}, "values": {"plasma_frequency_eV": 1.1, "rms_fermi_velocity_1e5_m_per_s": 1.39, "resistivity_times_mean_free_path_1e-16_ohm_m2": 61.9, "lowest_plasma_frequency_eV": 0.93, "highest_plasma_frequency_eV": 1.24, "resistivity_times_mean_free_path_along_best_axis_1e-16_ohm_m2": 49.6, "resistivity_times_mean_free_path_along_worst_axis_1e-16_ohm_m2": 82.8, "spin_polarisation_of_current_percent": -100}, "ground_state": {"method": "r²SCAN", "program": "dft", "energy_above_hull_meV_per_atom": 47, "magnetic_order": "ferromagnetic"}, "notes_on_the_results": {"notes": ["The plasma frequency is 1.24 eV at 8° from c, 1.09 along b and 0.93 at 8° from the normal to the bc plane, with a root mean square of 1.10.", "The resistivity times λ is 49.6 × 10⁻¹⁶ Ω m² at 8° from c, 61.7 along b and 82.8 at 8° from the normal to the bc plane, with a harmonic mean of 61.9.", "The mean plasma frequency is 0.00 eV for the majority spin and 1.10 eV for the minority spin, which add in squares. In these sums the two spins have 0.00 and 0.35 states per eV and atom. With one relaxation time, the current's spin polarisation is 100%, in favour of the minority spin.", "The remaining notes are on the crystal's structure and ground state.", "The ground state leaves out spin–orbit coupling, which is strong on Rh, and can change or remove the moments, and with them the order and any gap."]}, "run_times": {"this_property": ["r²SCAN single point with band energies, 5 runs (20 atoms, 480 k-points, spin-polarised): from 60 s (bands at 78 k-points) to 1.8 min (bands at 320 k-points) on 16 vCPUs (AMD EPYC), summing to 7.5 min.", "BoltzTraP2, band interpolation and Boltzmann transport, 3 runs (20 atoms, 6 bands): from 2 s (78 irreducible k-points) to 3 s (534 irreducible k-points) on 4 vCPUs (Intel Xeon), summing to 8 s.", "Together these used 2.0 vCPU-hours."]}}